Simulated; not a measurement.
{"formula": "Ba3SbN", "space_group": "P6_3/mmc", "property": "doping limits", "method": {"name": "r²SCAN+rVV10 supercells of the charged native defects, at one k-point, corrected for their size, and set against HSE06's band edges", "program": "VASP 6.6.1, with our DFT code for the band edges and the permittivity, and pydefect 0.10.1 for the correction", "known_error": "Where two crystals' limits differed by 0.75 eV or more, the one with the lower value had reached the higher measured carrier density in 26 of 26 p-type pairs, mostly against three oxides, and 36 of 47 n-type ones, and in wide gaps the limits can be too hopeful by 0.7 eV or more."}, "notes": ["The limits are from vacancies of Ba, Sb and N; interstitial Ba, Sb and N; the antisites N on Ba, Sb on Ba, Ba on N and Ba on Sb. Net charges are in brackets, with any spin. With its electrons paired, each is taken at its usual charges, or, if it has none, at growing charges of both signs, up to one that is too great for it, and beyond 4 only as far as its ions' full charges lead. Unpaired electrons are tried where one of those states has a level for them. A listed state needn't be the defect's stable one anywhere in the gap, and at a high charge may include carriers that the host traps beside it. The supercell has 50 atoms, and its images lie 10.0 Å apart. There, at one mean-value k-point, away from Γ, VASP relaxed 131 defect structures with PBEsol, and then, with r²SCAN+rVV10, each defect's best at each charge that it held. A relaxation stops, often at its first step in the second functional, once it is predicted to gain under 4 meV more in the first or 8 meV in the second, and that gain is counted. One that runs out of steps may have up to 50 meV left. The size correction (after Kumagai and Oba) uses a static permittivity of 25 to 49 by axis.", "A limit is the Fermi level at which the first of these native defects costs nothing, and says nothing of whether a dopant dissolves or is shallow.", "The remaining notes are on the crystal's structure and ground state.", "Without spin–orbit coupling, a narrow gap in r²SCAN+rVV10 of a compound of Sb, Te, Hg or Tl can be too wide as well as too narrow."], "caution": "The crystal's structure or ground state is in some doubt; see the notes after the results.", "structure": {"cell": {"a": 7.529, "c": 6.627}, "sites": [["Ba", "6h", 0.8396, 0.6792, 0.25], ["Sb", "2c", "1/3", "2/3", 0.25], ["N", "2a", 0, 0, 0]], "relaxed_in": "r²SCAN+rVV10", "starting_structure": "a calculated one from the Materials Project"}, "values": {"host_band_gap_eV": 1.43, "p_type_limit_above_valence_band_eV": 0.2, "n_type_limit_below_conduction_band_eV": -0.39, "growth_for_these_limits": "the best for each doping"}, "ground_state": {"method": "r²SCAN+rVV10", "program": "our DFT code", "energy_above_hull_meV_per_atom": 0, "magnetic_order": "none"}, "notes_on_the_results": {"notes": ["Aligned by the mean electrostatic potential, HSE06's valence-band top lies 0.28 eV below r²SCAN+rVV10's, and its conduction-band bottom 0.24 eV above r²SCAN+rVV10's, whose gap is 0.92 eV with the supercell's settings. These values leave out spin–orbit coupling, which narrows the ground state's gap by 0.09 eV. The chemical potentials are bounded by the crystal's competing phases, calculated in our DFT code with r²SCAN+rVV10 at 0 K, and by N₂ at 1000 K and 1 bar, with free energies from CODATA and the NIST-JANAF tables. Any lower form of its own formula is ignored.", "p-type limit: 0.20 eV, counted from the valence-band top into the gap. With the Fermi level there, the N vacancy (3+) costs nothing. By HSE06's edges that is too near the edge to tell whether p-type doping is hindered. This is in the growth that favours p-type doping most, with chemical potentials, counted from the elements at 0 K, of −0.95 eV for Ba, −1.78 eV for Sb and −1.03 eV for N, in equilibrium with N₂ gas at 1000 K and 1 bar and solid Ba₅Sb₃ from the Materials Project.", "In that growth, with the Fermi level at the valence-band top, the formation energies, in the order in which the donors would pin it, are −0.61 eV for the N vacancy (3+), −0.39 eV for the N vacancy (2+, spin 1/2), 0.16 eV for interstitial N (2+, spin 1/2), 0.44 eV for interstitial N (3+), 0.35 eV for interstitial N (+, spin 1), 0.78 eV for the Sb vacancy (2+, spin 1/2), 2.10 eV for Ba on N (5+), 1.51 eV for the Sb vacancy (3+), 2.56 eV for Ba on N (4+, spin 1/2), 0.70 eV for the N vacancy (+), 2.95 eV for Ba on Sb (4+, spin 1/2), 3.79 eV for Ba on Sb (5+), 3.27 eV for Ba on N (3+, spin 1), 3.36 eV for Ba on Sb (3+), 3.70 eV for interstitial Sb (3+), 1.30 eV for the Sb vacancy (+), 2.68 eV for interstitial Ba (2+), 1.34 eV for Sb on Ba (+), 1.64 eV for N on Ba (+), 3.29 eV for interstitial Sb (2+, spin 1/2), 3.63 eV for Ba on Sb (2+, spin 1/2), 4.01 eV for Ba on N (2+, spin 1/2), 3.05 eV for interstitial Sb (+), 3.37 eV for interstitial Ba (+, spin 1/2), 4.42 eV for Ba on Sb (+, spin 1) and 5.88 eV for Ba on N (+). Where a defect costs more at a greater charge, by these energies it never takes that charge with the Fermi level in the gap. Around the N vacancy (3+), its 6 nearest Ba (at first 2.67 Å away) move about 0.3 Å outwards.", "n-type limit: −0.39 eV, counted from the conduction-band bottom into the gap, and so inside the band. Only with the Fermi level there would the Ba vacancy (2−) cost nothing. This is in the growth that favours n-type doping most, with chemical potentials, counted from the elements at 0 K, of 0.00 eV for Ba, −3.37 eV for Sb and −2.30 eV for N, in equilibrium with elemental Ba and solid Ba₅Sb₃ from the Materials Project.", "In that growth, with the Fermi level at the conduction-band bottom, the formation energies, in the order in which the acceptors would pin it, are 0.77 eV for the Ba vacancy (2−), 4.57 eV for Sb on Ba (5−), 3.07 eV for N on Ba (3−), 4.54 eV for Sb on Ba (4−, spin 1/2), 3.71 eV for Ba on Sb (3−), 4.10 eV for Sb on Ba (3−), 2.86 eV for Ba on Sb (2−, spin 5/2), 1.58 eV for interstitial N (−), 3.17 eV for N on Ba (2−, spin 1/2), 2.66 eV for Ba on Sb (−, spin 1), 3.51 eV for N on Ba (−, spin 1), 3.97 eV for interstitial Sb (−) and 4.03 eV for Sb on Ba (−). Where a defect costs more at a greater charge, by these energies it never takes that charge with the Fermi level in the gap. Around the Ba vacancy (2−), its 2 nearest N (at first 2.67 Å away) move about 0.2 Å outwards.", "N on Ba (3+), N on Ba (2+), Sb on Ba (3+) and Sb on Ba (2+) are left out, since each doesn't hold that charge here, and takes electrons from the valence band or from distant atoms. The N vacancy (3−), the N vacancy (−), the N vacancy (2−), the Sb vacancy (3−), the Sb vacancy (−), the Sb vacancy (2−), interstitial N (3−), interstitial N (2−), interstitial Sb (3−), interstitial Sb (2−), N on Ba (5−), N on Ba (4−), Sb on Ba (2−) and Ba on N (−) are left out, since each doesn't hold that charge here, and gives electrons to the conduction band or to distant atoms. Whether a defect holds a charge was tested only in PBEsol or r²SCAN, so a state that is left out might be held with the Fermi level between r²SCAN's band edge and HSE06's. Both limits lie beyond r²SCAN's own band edges, so such a state could pin the Fermi level sooner. A hole or an electron in a wide orbital that is made of a band's own states is taken to move with that band's edge from r²SCAN to HSE06. The formation energies above include that change, which is 0.55 eV for the Sb vacancy (3+), 0.55 eV for interstitial Sb (3+), 0.28 eV for interstitial Sb (2+, spin 1/2), 0.55 eV for Ba on Sb (5+), 0.47 eV for Ba on Sb (3−) and 0.24 eV for Ba on Sb (2−, spin 5/2).", "The remaining notes are on the crystal's structure and ground state.", "Learned potentials relaxed some other structures of this formula and put them higher, and DFT didn't calculate them, so one may still be lower."]}, "run_times": {"this_property": ["Our DFT code, r²SCAN single point, 2 runs (10 atoms): 8 s (36 k-points) and 11 s (150 k-points) on 4 vCPUs.", "Our DFT code, r²SCAN single point with band energies, 2 runs (10 atoms, 36 k-points): 10 s (bands at 3 k-points) and 16 s (bands at 40 k-points) on 4 vCPUs (AMD EPYC).", "Our DFT code, HSE06 single point with band energies (10 atoms, 4×4×4 k-mesh, bands at 2 k-points): 89 s on 16 vCPUs (AMD EPYC).", "Our DFT code, r²SCAN single point with band energies (10 atoms, 80 k-points, bands at 4 k-points): 9 s on 4 vCPUs (AMD EPYC).", "Our DFT code, r²SCAN DFPT Γ-point phonons, permittivity and Born charges with their ground state (10 atoms, 80 k-points, 252-point k-mesh for the density and further k-points of its own for the field's response): 62 s on 16 vCPUs (AMD EPYC).", "pydefect, finite-size charge corrections, 179 runs: 2 to 4 s each on 4 vCPUs, summing to 6.4 min.", "Its runs, timed or not, include those on the perfect crystal, and any on an element, but not those behind its hull of competing phases."]}}